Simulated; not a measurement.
{"formula": "Ti3NiSi3", "space_group": "C2/m", "property": "optical response and colour of a metal", "method": {"name": "r²SCAN", "program": "dft", "known_error": "In our tests on 21 metals, its reflectance near 633 nm missed the measured one by 4 percentage points in the median, but by 19 to 28 in copper, TiN and AuAl₂, and in an earlier test by 38 in VN."}, "notes": ["The spectrum is that of independent particles, without local fields or spin–orbit coupling. The free electrons' damping isn't calculated, but taken as 0.1 eV. The transitions between bands are smeared by 0.1 eV, and their lifetimes, which would smooth peaks and dips, are left out.", "A reflectance is a flat surface's at normal incidence, and the colour is that of its mirror reflection in daylight. They and ε are means over polarisations. The film is free-standing and has that mean ε, and the sunlight is AM1.5G. The sphere is far smaller than the wavelength, and a value for a range is a mean over photon energy.", "The lowest plasmon is taken as the first energy at which ε₁ rises through zero with an ε₂ under 2, or under 5 if that zero is sharp. The strongest peak of energy loss can lie far higher. Over 8 eV ε₁ often grazes zero, so the plasmon can be many eV wide, and another zero could have counted. Its energy hasn't been tested against measurement."], "structure": {"cell": {"a": 9.362, "b": 3.668, "c": 12.231, "beta": 109.61}, "sites": [["Ti", "4i", 0.0172, 0, 0.3772], ["Ti", "4i", 0.1039, 0, 0.9198], ["Ti", "4i", 0.2437, 0, 0.2263], ["Ni", "4i", 0.2656, 0, 0.6039], ["Si", "4i", 0.3665, 0, 0.4547], ["Si", "4i", 0.3805, 0, 0.9245], ["Si", "4i", 0.4736, 0, 0.7661]], "relaxed_in": "r²SCAN", "starting_structure": "a calculated one from the Alexandria database"}, "values": {"unscreened_plasma_energy_of_free_electrons_eV": 2.28, "least_unscreened_plasma_energy_over_polarisations_eV": 2.02, "polarisation_of_plasmon_and_onset": "in the direction in which the crystal conducts best", "lowest_plasmon_eV": 18.72, "interband_onset_eV": null, "reflectance_percent": {"450 nm": 48, "550 nm": 49, "633 nm": 52, "650 nm": 52}, "permittivity_at_633_nm": {"ε1": 2.3, "ε2": 20}, "interband_ε2": {"0.5 eV": 61, "0.75 eV": 40, "1 eV": 34, "1.25 eV": 27, "1.5 eV": 24, "2 eV": 19, "3 eV": 14, "5 eV": 10}, "colour_CIELAB": {"L*": 75, "a*": 2, "b*": 1, "C*": 2}, "sunlight_absorbed_by_an_opaque_piece_percent": 46, "daylight_through_a_10_nm_film_percent": 26, "width_of_hyperbolic_range_eV": 0.0, "absorption_of_a_small_sphere_in_water_um2_per_um3": {"400 to 700 nm": 14, "700 to 1350 nm": 5.3}, "mean_interband_ε2_from_800_to_2500_nm": 35}, "ground_state": {"method": "r²SCAN", "program": "dft", "energy_above_hull_meV_per_atom": 28, "magnetic_order": "none"}, "notes_on_the_results": {"notes": ["The free electrons' plasma energy is 2.28 eV (2.5 at 29° from a, 2.3 at 49° from c and 2.0 along b). The plasmon is given for light polarised in the direction in which the crystal conducts best. That polarisation's ε₁ first rises through zero at 1.11 eV, but with an ε₂ of 28 that is too damped to count as a plasmon. The lowest zero that is sharp, or has little loss, is the plasmon at 18.72 eV.", "For light polarised in the direction in which the crystal conducts best, the ε₂ of the transitions between bands is already over 1 at 0.3 eV, the lowest energy that is looked at, so no onset is given. A clear window, in which it stays under 1 just above the plasmon, is looked for only where the plasmon lies under 5 eV.", "At 633 nm, by axis, ε is −0.54 + 19i nearly perpendicular to the bc plane, 2.4 + 21i along b and 4.9 + 19i at 8° from c. Depending on the polarisation, the reflectance runs from 50 to 53%, a contrast of 3 points.", "The absorption of a small sphere of it in water has no strong, clear peak between 0.5 and 5 eV, but rises to 38 μm² per μm³ by 5 eV. The sphere's plasmon needs ε₁ near −3.5 and a small ε₂.", "From 0.3 eV, the lowest energy that is looked at, to 1.30 eV, ε₁ is negative for one polarisation and positive for another, and that is the widest of several such stretches. But to count as hyperbolic it has to be larger in size than ε₂ in both, and no such range is 0.05 eV wide. Within that stretch it comes nearest at 0.78 eV, where ε is −17 + 41i at 16° from c and 15 + 37i along b."]}, "run_times": {"this_property": ["r²SCAN single point with independent-particle optics (14 atoms, 288 k-points, 144-point k-mesh for the optics, 169 bands, k·p interpolation between the k-points): 58 s on 16 vCPUs (AMD EPYC)."]}}